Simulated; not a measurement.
{"formula": "Zn4O(AsO4)2", "space_group": "P2_1/c", "property": "point defect", "of": {"defect": "Li on Zn's site", "site": ["Zn", "4e", 0.0162, 0.1927, 0.0059]}, "method": {"name": "HSE06 supercell at one k-point, with the atoms held where r²SCAN left them after a search in PBEsol, and corrected for its size", "program": "VASP 6.6.1, with our DFT code for the band gap and the permittivities, and pydefect 0.10.1 for the correction"}, "notes": ["Only the nearest neighbours are listed, so longer bonds may be left out.", "The remaining notes are on the crystal's structure and ground state.", "The gap of an oxide of Zn, Cd, In or tetravalent Sn in r²SCAN is often half the real one."], "caution": "Some of these results are doubtful; see the notes after them.", "values": {"host_band_gap_eV": 3.8, "stable_charges": null, "transition_levels": [{"charges": "0/-1", "above_valence_band_eV": null, "below_conduction_band_eV": null}]}, "structure": {"cell": {"a": 9.798, "b": 8.184, "c": 10.41, "beta": 120.9}, "sites": [["Zn", "4e", 0.0162, 0.1927, 0.0059], ["Zn", "4e", 0.295, 0.7428, 0.9578], ["Zn", "4e", 0.3457, 0.1816, 0.5226], ["Zn", "4e", 0.3986, 0.0207, 0.8453], ["As", "4e", 0.0013, 0.5166, 0.2146], ["As", "4e", 0.3431, 0.5048, 0.7348], ["O", "4e", 0.022, 0.0001, 0.1363], ["O", "4e", 0.055, 0.6572, 0.8867], ["O", "4e", 0.1053, 0.1709, 0.4043], ["O", "4e", 0.1931, 0.5725, 0.2838], ["O", "4e", 0.2604, 0.6631, 0.6154], ["O", "4e", 0.278, 0.1799, 0.1547], ["O", "4e", 0.3246, 0.5244, 0.8869], ["O", "4e", 0.4545, 0.0147, 0.6927], ["O", "4e", 0.4947, 0.1742, 0.0087]], "relaxed_in": "r²SCAN", "starting_structure": "a measured one from the Crystallography Open Database"}, "ground_state": {"method": "r²SCAN", "program": "our DFT code", "energy_above_hull_meV_per_atom": 0, "magnetic_order": "none"}, "notes_on_the_results": {"notes": ["Charges from +1 to −1 were calculated, in a supercell of 120 atoms whose images lie 10.4 Å apart. There, at one mean-value k-point, away from Γ, VASP relaxed twelve defect structures with PBEsol, and then, with r²SCAN, the best at each charge that the defect held. A relaxation stops, often at its first step in the second functional, once it is predicted to gain under 4 meV more in the first or 8 meV in the second, and that gain is counted. One that runs out of steps may have up to 50 meV left. The size correction (after Kumagai and Oba) uses a static permittivity of 8.8 to 14.5 by axis. Of three sites it is on the one that is lowest at a charge of −1, by 0.06 and 0.09 eV in PBEsol. Its other charges were started only there, and on another site its levels may differ. Of the four sites that Zn has, only three were calculated.", "VASP then ran HSE06 on two of the defect's structures and on the perfect cell, with the atoms held. Those are the states that were stable in r²SCAN or might become so, and the hybrid hasn't tested any other charge. The valence-band top is the perfect cell's highest level, moved by r²SCAN's step from its k-point to the true top, and the gap of 3.8 eV is HSE06's by our DFT code.", "The study in r²SCAN has these doubts. A hole traps itself beside it by 0.80 eV, and in the perfect crystal by 0.85 eV, so the defect hardly binds it, and the energy and levels at a charge of 0 aren't counted. The hybrid ran only on its structures, so a level beside a charge of 0 isn't settled here either.", "As the Fermi level rises through the gap, the defect's charge seems to go from 0 to −1. (0/−1) isn't settled: at a charge of 0, the study in r²SCAN, with self-interaction taken out, traps its hole, and the hybrid binds it less than that study does, and by under 0.6 eV if at all, on a structure from that study. It isn't known whether the defect can turn positive.", "Counting from the valence-band top, the study from r²SCAN's energies, in the same gap, has (0/−1) at 0.80 eV. That study's energy at a charge of 0 isn't plain r²SCAN's, whose self-interaction tends to spread a carrier. The trapped hole's energy is taken from its orbital, as calculated in the same structure without that carrier. Not all of that study's levels are settled.", "At a charge of −1, it has 5 O at 1.99 to 2.34 Å, where Zn had 6 O at 2.01 to 2.34 Å (of which 1 O is now 2.50 Å away).", "With self-interaction taken out, the study in r²SCAN traps a hole 0.80 eV from the valence-band top, at a charge of 0. Methods can differ by half an eV or more on such a carrier, even on one structure.", "These further numbers aren't settled. A state at a charge of 0 isn't counted, since a carrier is bound less than in r²SCAN with its self-interaction taken out. If it is counted, then by HSE06's own states, at 0 and −1, (0/−1) lies 0.45 eV above the valence-band top.", "No starting structure put a second hole into the first one's distortion, so a state with two may lie lower than any here, which would deepen its level or add one.", "HSE06 often makes so wide a gap too narrow, by a few tenths of an eV or, in the widest, by over 2 eV, so levels may lie further from one edge or both than is given, and one just inside the true gap may be missed.", "Another form of this crystal is 1 meV per atom lower, so this one may be unstable to a distortion that this supercell can't hold."], "on_the_method": {"known_error": "Only two deep acceptors' levels were checked, which were 0.06 and 0.13 eV deeper than measured."}}, "run_times": {"this_property": ["Our DFT code, r²SCAN single point (60 atoms, 16 k-points): 12 s on 16 vCPUs (AMD EPYC).", "Our DFT code, HSE06 single point with band energies (60 atoms, 20 k-points, bands at 1 k-point): 49 min on 32 vCPUs (AMD EPYC).", "Our DFT code, r²SCAN single point with band energies (60 atoms, 36 k-points, bands at 4 k-points): 19 s on 16 vCPUs (AMD EPYC).", "Our DFT code, r²SCAN DFPT Γ-point phonons, permittivity and Born charges with their ground state (60 atoms, 24 k-points, further k-points of its own for the field's response): 12 min on 16 vCPUs (AMD EPYC).", "pydefect, finite-size charge corrections, 21 runs: 2 to 4 s each on 4 vCPUs (AMD EPYC), summing to 56 s.", "Its runs, timed or not, include those on the perfect crystal, and the semilocal search for the defect's structures."]}}